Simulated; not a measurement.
{"material": "amorphous SiO₂/largely crystalline HfO₂ with an oxide layer of 75% Tc and 25% B", "family": "dipole layers between amorphous silica and largely crystalline hafnia", "design": {"dopant": "B", "codopant": "Tc", "share": 75}, "added_cations_1e14_per_cm2": {"B": 1.81, "Tc": 5.44}, "method": "Learned potentials made this structure. NEP89 quenched the two films, and PET-MAD relaxed them, and then, with every mass set to 25 u, melted the middle of the stack at 5000 K, held it at 3200 K for 4.5 ps, cooled it to 1400 K in 9 ps and then to 100 K, and relaxed it. r²SCAN at 500 eV (PAW, Γ point, dipole correction) then relaxed it for up to 12 steps, towards 0.12 eV/Å. Atoms tagged 0 stayed where the potentials put them, and those tagged 2 moved as one body. The undoped stacks' and crystalline oxides' values were calculated beforehand in the DFT code, with the same PAW files. A threshold shift is the vacuum step of a blank, which is the same stack with a layer of HfO₂, less this stack's. In trials with Tc alone, no chain of bonds joined the silica to the hafnia in 8 of 11 cells. The shift of such a cell is that of two separate faces with the oxide between them, and not of a bonded gate stack.", "check_against_measurements": "This method missed its check: for six elements, differences between mean shifts were 0.32 V off, where 0.25 was allowed and predicting no change gives 0.44. That supports a large change's direction, and not its size. The other quantities are unchecked. No measured shift was compared for B. No measured shift was compared for Tc.", "limits": "There is no silicon channel, gate metal or fixed charge, and the layer was put at the interface by hand. The potentials have no explicit long-range electrostatics. PET-MAD's energies favour large dipoles more than r²SCAN's do, so it probably exaggerates differences between layers. The slab's free faces can set its gap. The melt's height is fixed by an assumed volume for each oxide, which the added thickness mostly repeats.", "note": "This is one small glass. Its step scatters from glass to glass by 0.6 to 1.2 V, depending on the layer, so only the mean of many is a prediction. A state's shares are as the DFT code divides it among the atoms, and another division would give other shares.", "zero_of_the_shifts": "The blank only adds HfO₂ to HfO₂, which should shift nothing, yet its vacuum step lies 0.26 ± 0.05 V from that of the stack with no layer, for an unknown cause. So the zero of these shifts is unsure by about that much, and those from the blank were mostly more negative than the measured ones.", "r2SCAN": {"vacuum_step_hafnia_less_silica_eV": 0.268, "slab_gap_eV": 0.728, "highest_filled_state_shares": {"Si": 0.0, "O": 0.95, "Hf": 0.05, "B": 0.0, "Tc": 0.0}, "lowest_empty_state_shares": {"Si": 0.0, "O": 0.47, "Hf": 0.02, "B": 0.0, "Tc": 0.51}, "threshold_shift_V": -0.665, "largest_force_left_eV_per_angstrom": 0.199, "dopants": {"B": {"effective_coordination_number": 2.97, "oxygen_bond_angstrom": 1.373, "share_of_its_oxygens_on_Si": 0.6, "share_of_its_oxygens_on_Hf": 0.2}, "Tc": {"effective_coordination_number": 3.95, "oxygen_bond_angstrom": 1.737, "share_of_its_oxygens_on_Si": 0.04, "share_of_its_oxygens_on_Hf": 0.59}}, "Si_O_Si_bridges": 45, "oxygens_on_one_Si": 6, "O_O_bonds": 0}, "structure_from_the_learned_potentials": {"cell_angstrom": [10.5, 10.5, 32.0], "elements": "Si O O Si Si Si Si O O Si Si O Si O O O O O O Si O O Si O O O O Si O Si O Si O O O O O O Si O O O Si O Si O Si Si O Si O Si Si O O Si O O O O O O O Si O Si O O O O O O O O O O Hf O O O O O O Hf Hf O Hf Hf Hf Hf O Hf O O Hf Hf Hf O O O O O O Hf Hf O O O O O O O Hf O O Hf O O O O O Hf O Hf O O O O O O O Hf O Hf O Hf Hf O O O Hf O Hf Hf O B O Tc O O O O Tc O O Tc Tc O O O O O Tc O O O Tc O B O O O O O O O", "tags": "11100111110010101000110110011010100010101011100001110010100110110111010111121121121111111211121121112122112111212211122121112212122112112111221111111111111111111111111111111111", "positions_angstrom": [[9.119, 1.034, 13.645], [3.992, 4.315, 10.569], [2.583, 9.733, 14.129], [3.596, 3.694, 6.496], [5.059, 10.08, 8.316], [7.459, 4.802, 12.015], [1.763, 5.792, 12.77], [9.396, 0.496, 12.144], [1.037, 3.51, 11.28], [2.116, 8.779, 12.866], [6.963, 6.134, 8.083], [6.933, 4.547, 8.374], [0.111, 10.448, 11.209], [4.485, 0.013, 5.106], [4.941, 6.552, 11.224], [4.47, 0.942, 7.62], [1.347, 0.947, 11.259], [0.477, 1.61, 7.763], [4.698, 9.013, 7.168], [1.615, 8.083, 6.955], [3.296, 5.225, 12.896], [10.249, 5.662, 9.27], [4.222, 6.594, 6.449], [10.198, 0.241, 14.726], [7.844, 3.826, 10.723], [10.227, 4.294, 7.105], [6.672, 10.283, 8.482], [4.657, 9.583, 11.256], [3.149, 2.307, 12.494], [5.058, 1.201, 6.103], [9.44, 2.051, 16.818], [3.952, 9.093, 5.704], [10.102, 10.377, 9.653], [4.401, 7.62, 5.168], [2.312, 8.982, 5.746], [0.42, 6.954, 6.882], [1.792, 7.288, 13.395], [8.428, 6.353, 7.381], [4.249, 3.143, 9.493], [5.656, 6.439, 7.191], [3.424, 8.776, 11.904], [4.059, 3.789, 8.044], [2.149, 2.307, 11.189], [3.118, 2.07, 9.893], [7.194, 3.26, 9.321], [4.502, 2.638, 5.652], [7.608, 0.792, 7.584], [0.862, 3.185, 7.58], [8.03, 2.126, 8.455], [6.359, 7.257, 10.899], [0.774, 9.171, 11.997], [0.844, 4.775, 10.175], [9.959, 5.845, 7.622], [2.048, 3.235, 6.48], [1.192, 0.55, 17.374], [10.395, 0.1, 8.017], [6.789, 7.145, 9.339], [1.39, 3.783, 9.007], [3.802, 5.15, 5.848], [4.334, 9.713, 9.676], [4.712, 0.57, 11.89], [8.996, 0.065, 7.154], [0.654, 4.903, 13.544], [4.525, 5.123, 11.855], [0.916, 9.347, 7.756], [9.789, 4.193, 14.104], [5.759, 2.578, 9.661], [6.091, 8.796, 11.36], [6.688, 1.162, 6.268], [1.422, 5.937, 11.154], [2.917, 7.122, 7.364], [7.504, 6.399, 11.664], [5.12, 9.812, 20.895], [1.509, 3.237, 22.186], [7.861, 8.223, 20.483], [6.758, 0.217, 26.894], [0.326, 9.763, 20.941], [6.483, 2.863, 19.352], [8.688, 5.994, 25.254], [7.647, 10.175, 16.944], [2.037, 4.836, 20.129], [9.952, 3.953, 24.513], [9.14, 7.393, 23.021], [6.391, 0.307, 15.662], [8.981, 6.523, 20.675], [8.921, 6.778, 18.567], [7.121, 9.717, 21.715], [5.754, 6.014, 22.315], [0.025, 2.319, 23.471], [5.285, 5.794, 25.764], [0.944, 0.716, 22.51], [5.686, 2.173, 23.752], [6.261, 3.858, 22.542], [3.598, 9.385, 25.722], [3.454, 8.745, 21.643], [10.33, 5.907, 23.886], [7.624, 7.572, 24.548], [3.579, 7.69, 23.368], [2.886, 2.551, 17.566], [3.936, 2.429, 22.749], [6.67, 4.795, 26.738], [2.612, 7.399, 20.089], [0.39, 7.495, 25.018], [5.518, 9.836, 25.704], [0.272, 3.748, 20.456], [6.548, 8.107, 22.848], [7.432, 2.66, 24.804], [6.388, 5.94, 24.152], [3.481, 10.461, 22.762], [8.954, 4.478, 19.826], [2.01, 2.457, 24.639], [4.749, 7.178, 21.02], [2.762, 0.529, 24.467], [6.083, 7.864, 25.874], [3.864, 5.081, 21.95], [9.555, 4.966, 17.623], [3.777, 2.004, 19.976], [6.403, 0.249, 24.087], [4.644, 4.081, 24.741], [0.774, 6.317, 17.555], [3.531, 6.525, 26.266], [2.93, 4.01, 23.72], [6.422, 7.885, 17.638], [8.113, 9.011, 18.504], [8.566, 9.251, 25.165], [9.91, 0.785, 24.609], [0.266, 7.671, 19.998], [8.922, 2.381, 26.844], [7.613, 4.228, 17.518], [1.858, 5.62, 24.232], [4.478, 1.271, 25.29], [7.492, 3.373, 21.077], [1.331, 2.487, 15.535], [8.2, 0.91, 25.725], [1.222, 1.837, 19.901], [10.24, 9.22, 23.892], [8.324, 4.036, 25.939], [9.136, 9.993, 22.153], [9.349, 2.713, 21.77], [3.778, 0.101, 18.402], [2.481, 7.652, 25.022], [1.476, 9.584, 24.77], [5.572, 0.946, 19.689], [2.608, 1.495, 21.559], [10.336, 5.405, 21.81], [4.022, 1.315, 12.817], [6.557, 1.47, 21.643], [0.424, 7.925, 18.147], [4.764, 6.753, 15.605], [9.85, 8.524, 16.925], [1.092, 8.555, 22.305], [4.407, 5.49, 18.994], [2.537, 1.284, 18.574], [9.94, 9.703, 19.079], [4.935, 4.059, 17.057], [0.264, 1.327, 16.081], [6.273, 3.129, 17.333], [7.434, 6.193, 15.679], [8.522, 4.646, 13.19], [7.636, 0.726, 14.104], [2.296, 10.148, 20.477], [4.488, 9.884, 15.712], [3.434, 5.882, 20.284], [7.244, 5.572, 21.129], [5.906, 4.462, 12.444], [6.684, 2.481, 15.756], [6.277, 7.388, 15.955], [6.656, 8.724, 14.897], [3.732, 10.303, 14.697], [4.228, 1.007, 14.143], [9.704, 2.548, 13.886], [0.37, 3.83, 18.426], [7.318, 10.469, 19.648], [1.873, 8.713, 17.91], [5.725, 1.33, 17.611], [9.683, 4.584, 15.656]]}, "structure_after_r2SCAN": {"cell_angstrom": [10.5, 10.5, 32.0], "elements": "Si O O Si Si Si Si O O Si Si O Si O O O O O O Si O O Si O O O O Si O Si O Si O O O O O O Si O O O Si O Si O Si Si O Si O Si Si O O Si O O O O O O O Si O Si O O O O O O O O O O Hf O O O O O O Hf Hf O Hf Hf Hf Hf O Hf O O Hf Hf Hf O O O O O O Hf Hf O O O O O O O Hf O O Hf O O O O O Hf O Hf O O O O O O O Hf O Hf O Hf Hf O O O Hf O Hf Hf O B O Tc O O O O Tc O O Tc Tc O O O O O Tc O O O Tc O B O O O O O O O", "tags": "11100111110010101000110110011010100010101011100001110010100110110111010111121121121111111211121121112122112111212211122121112212122112112111221111111111111111111111111111111111", "positions_angstrom": [[9.004, 0.847, 13.53], [3.914, 4.244, 10.574], [2.454, 9.637, 14.047], [3.596, 3.694, 6.496], [5.059, 10.08, 8.316], [7.414, 4.755, 11.982], [1.72, 5.669, 12.802], [9.323, 0.367, 12.034], [0.882, 3.388, 11.22], [2.026, 8.65, 12.809], [6.963, 6.134, 8.083], [6.933, 4.547, 8.374], [0.083, 10.345, 11.161], [4.485, 0.013, 5.106], [4.9, 6.473, 11.182], [4.47, 0.942, 7.62], [1.327, 0.835, 11.269], [0.477, 1.61, 7.763], [4.698, 9.013, 7.168], [1.615, 8.083, 6.955], [3.275, 5.168, 12.905], [10.219, 5.641, 9.274], [4.222, 6.594, 6.449], [10.077, 0.046, 14.605], [7.815, 3.796, 10.695], [10.227, 4.294, 7.105], [6.672, 10.283, 8.482], [4.567, 9.518, 11.255], [3.058, 2.308, 12.432], [5.058, 1.201, 6.103], [9.213, 1.758, 16.722], [3.952, 9.093, 5.704], [10.078, 10.342, 9.616], [4.401, 7.62, 5.168], [2.312, 8.982, 5.746], [0.42, 6.954, 6.882], [1.699, 7.176, 13.393], [8.428, 6.353, 7.381], [4.198, 3.096, 9.48], [5.656, 6.439, 7.191], [3.334, 8.66, 11.842], [4.059, 3.789, 8.044], [2.059, 2.237, 11.137], [3.052, 2.018, 9.846], [7.158, 3.244, 9.301], [4.502, 2.638, 5.652], [7.608, 0.792, 7.584], [0.862, 3.185, 7.58], [8.03, 2.126, 8.455], [6.307, 7.216, 10.899], [0.698, 9.038, 11.922], [0.773, 4.714, 10.176], [9.959, 5.845, 7.622], [2.048, 3.235, 6.48], [0.975, 0.182, 17.195], [10.395, 0.1, 8.017], [6.777, 7.132, 9.349], [1.39, 3.783, 9.007], [3.802, 5.15, 5.848], [4.321, 9.7, 9.667], [4.57, 0.483, 11.94], [8.996, 0.065, 7.154], [0.645, 4.71, 13.56], [4.482, 5.055, 11.838], [0.916, 9.347, 7.756], [9.732, 4.007, 14.015], [5.723, 2.559, 9.643], [6.006, 8.741, 11.384], [6.688, 1.162, 6.268], [1.37, 5.82, 11.194], [2.917, 7.122, 7.364], [7.442, 6.359, 11.678], [5.257, 9.309, 20.699], [1.643, 2.634, 21.954], [7.936, 7.667, 20.301], [6.871, -0.372, 26.683], [0.452, 9.078, 20.697], [6.585, 2.425, 19.241], [8.801, 5.404, 25.043], [7.679, 9.624, 16.752], [2.174, 4.23, 19.851], [10.065, 3.364, 24.302], [9.254, 6.805, 22.798], [6.411, -0.128, 15.558], [9.106, 6.008, 20.558], [8.945, 6.255, 18.438], [7.27, 9.118, 21.554], [5.821, 5.453, 22.14], [0.16, 1.732, 23.287], [5.398, 5.204, 25.552], [1.108, 0.124, 22.346], [5.791, 1.606, 23.573], [6.312, 3.3, 22.345], [3.711, 8.795, 25.511], [3.6, 8.155, 21.432], [10.449, 5.317, 23.697], [7.737, 6.982, 24.337], [3.724, 7.083, 23.155], [2.84, 2.006, 17.249], [4.05, 1.818, 22.51], [6.783, 4.205, 26.526], [2.731, 6.847, 19.852], [0.503, 6.905, 24.807], [5.631, 9.246, 25.492], [0.378, 3.202, 20.291], [6.648, 7.547, 22.661], [7.545, 2.07, 24.593], [6.503, 5.362, 23.948], [3.604, 9.855, 22.553], [9.046, 3.98, 19.684], [2.123, 1.867, 24.428], [4.886, 6.634, 20.794], [2.875, -0.061, 24.255], [6.196, 7.274, 25.663], [3.937, 4.522, 21.73], [9.554, 4.432, 17.559], [3.878, 1.319, 19.642], [6.516, -0.34, 23.875], [4.757, 3.491, 24.529], [0.756, 5.702, 17.449], [3.644, 5.935, 26.055], [3.044, 3.419, 23.502], [6.458, 7.27, 17.41], [8.13, 8.37, 18.261], [8.679, 8.661, 24.954], [10.023, 0.196, 24.398], [0.377, 7.091, 19.809], [9.035, 1.791, 26.632], [7.47, 3.926, 17.377], [1.971, 5.03, 24.02], [4.591, 0.681, 25.079], [7.637, 2.9, 20.949], [1.121, 2.264, 15.492], [8.313, 0.32, 25.513], [1.296, 1.227, 19.691], [10.359, 8.648, 23.697], [8.437, 3.447, 25.728], [9.295, 9.407, 21.925], [9.479, 2.172, 21.596], [3.396, -0.548, 17.807], [2.594, 7.063, 24.81], [1.589, 8.994, 24.559], [5.871, 0.462, 19.635], [2.709, 0.86, 21.349], [10.492, 4.835, 21.623], [3.86, 1.275, 12.819], [6.762, 0.937, 21.477], [0.414, 7.372, 17.884], [4.314, 6.656, 15.658], [9.78, 7.877, 16.667], [1.227, 7.954, 22.101], [4.59, 4.946, 18.852], [2.605, 0.807, 18.368], [10.006, 9.024, 18.818], [4.824, 3.447, 17.029], [0.078, 1.075, 16.005], [6.273, 2.67, 17.242], [6.73, 5.516, 15.204], [8.533, 4.573, 13.096], [7.547, 0.409, 13.979], [2.402, 9.553, 20.248], [4.471, 9.659, 15.459], [3.522, 5.325, 20.069], [7.396, 5.042, 21.057], [5.868, 4.392, 12.408], [6.646, 2.061, 15.659], [5.965, 6.908, 15.749], [6.497, 8.249, 14.765], [3.62, 10.202, 14.58], [3.96, 0.995, 14.153], [9.55, 2.367, 13.793], [0.375, 3.194, 18.263], [7.482, 9.908, 19.443], [1.852, 8.113, 17.512], [5.775, 0.823, 17.542], [9.54, 4.317, 15.573]]}, "run_times": ["melt and quench of 2 cells with the learned potential PET-MAD, 64 runs (176 atoms): 3,810 to 7,221 s each on 4 vCPUs (AMD EPYC).", "r²SCAN relaxation, 127 runs (176 atoms): 197 to 989 s each on 16 vCPUs (AMD EPYC, Intel Xeon).", "HSE06 single point, 3 runs (176 atoms): 1,290 to 1,454 s each on 16 vCPUs (AMD EPYC, Intel Xeon)."]}